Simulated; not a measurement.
{"formula": "Mn2(AsO4)(OH)", "space_group": "Pnnm", "property": "band gap and magnetic moments under pressure", "method": {"name": "r²SCAN+U (U = 1.7 eV on Mn), from cells of slightly less and more volume with the shape and atoms relaxed, at 0 K", "program": "dft", "known_error": "In our tests of r²SCAN on nine mostly stiff crystals without moments, the gap's dE/d ln V was on average 1.0 eV from the measured one and its dE/dP 7 meV per GPa, though a soft crystal's error per GPa can be many times that, and those tests say nothing of a magnet's slopes."}, "notes": ["The remaining notes are on the crystal's structure and ground state.", "In our tests on oxides of divalent Mn or Ni, the gap in r²SCAN with a U was mostly too narrow, by up to 1.8 eV.", "r²SCAN+U can choose the wrong magnetic order, or give one to a crystal that really has none."], "caution": "The crystal's structure or ground state is in some doubt; see the notes after the results.", "structure": {"cell": {"a": 8.536, "b": 8.728, "c": 6.33}, "sites": [["Mn", "4e", 0, 0, 0.2481], ["Mn", "4g", 0.1422, 0.3672, 0], ["H", "4g", 0.2168, 0.0827, 0], ["As", "4g", 0.2452, 0.7451, 0], ["O", "4g", 0.1043, 0.609, 0], ["O", "4g", 0.1136, 0.128, 0], ["O", "4g", 0.4172, 0.6471, 0], ["O", "8h", 0.2249, 0.8592, 0.2154]], "relaxed_in": "r²SCAN+U (U = 1.7 eV on Mn)", "starting_structure": "a measured one from the Crystallography Open Database"}, "values": {"gap_slope_with_pressure_meV_per_GPa": -35.4, "gap_slope_with_log_volume_eV": 2.5, "least_direct_gap_slope_with_log_volume_eV": 2.64, "log_moment_slope_with_log_volume": 0.06, "hydrostatic_bulk_modulus_GPa": 70.6}, "ground_state": {"method": "r²SCAN+U", "program": "dft", "energy_above_hull_meV_per_atom": 0, "band_gap_eV": 2.13, "magnetic_order": "antiferromagnetic"}, "notes_on_the_results": {"notes": ["With 2% less and more volume (steps of 0.02 in ln V), and the shape and atoms relaxed, in the same magnetic order, the pressure changes by +1.44 and −1.38 GPa, which is a bulk modulus of 70.6 GPa. Each 1% of volume changes a by 0.67%, b by 0.16% and c by 0.17%.", "The r²SCAN+U gap changes by −51 meV when squeezed and by +49 meV when stretched, so dE/d ln V is 2.50 eV and dE/dP is −35.4 meV per GPa.", "The least direct gap changes by −53 meV when squeezed and by +52 meV when stretched, so its dE/d ln V is 2.64 eV and its dE/dP is −37.4 meV per GPa.", "The integral of the spin density's size, which is 1.08 μB per atom, changes by −0.12% when squeezed and by +0.12% when stretched, so d ln m/d ln V is 0.06.", "The remaining notes are on the crystal's structure and ground state.", "In rougher runs, whose k-points may differ, another magnetic order lies only 3.0 meV per Mn above the one that is given, and has a gap in r²SCAN+U that is about 0.3 eV narrower."]}, "run_times": {"this_property": ["r²SCAN+U relaxation in a fixed cell, 9 runs (72 atoms, 48 k-points, spin-polarised): from 56 s (3 steps) to 4.8 min (6 steps) on 16 vCPUs, summing to 21 min.", "r²SCAN+U single point with band energies, 3 runs (72 atoms, 48 k-points, bands at 34 k-points, spin-polarised): 55 s to 3.0 min each on 16 vCPUs, summing to 5.1 min.", "Together these used 6.9 vCPU-hours."]}}